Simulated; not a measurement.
{"formula": "ZrIrSn", "space_group": "P-62m", "property": "surface energy and work function", "of": {"face": "(0 0 0 1)", "terminations": ["Ir2Sn3, with Zr3Ir at 1.87 Å beneath it as cut", "Zr3Ir, with Ir2Sn3 at 1.87 Å beneath it as cut"]}, "method": {"name": "r²SCAN on a slab", "program": "dft", "known_error": "In our r²SCAN tests, work functions were 0.2 eV too low on average and up to 0.7 (37 faces of 16 crystals), and five elements' mean surface energies within 21% of measurement; compounds' are untested."}, "notes": ["The surface stress is rough: in our test on one face of a metal, it went from 0.8 to 1.9 N/m with the mesh and the thickness.", "The cut breaks 19.4 Zr–Sn (3.10 to 3.17 Å), 13.0 Zr–Ir (2.92 Å), 6.5 Ir–Sn (2.70 Å) and 6.5 Zr–Zr (3.75 Å) bonds per nm², for the two new faces together.", "The slab's two sides differ, so its energy and stress are their means, and any pair of numbers is in the order of the terminations.", "The slab is bare and stoichiometric. A learned potential (PET-OMat) chose its cut and starting positions, from which r²SCAN relaxed it, with its middle held. A reconstruction may have been missed, and no other thickness was tried.", "The values leave out spin–orbit coupling.", "The remaining notes are on the crystal's structure and ground state.", "A real form can lie above another if it is made at high pressure or temperature. DFT can also misrank two forms, as r²SCAN puts rutile above anatase, and hcp Co above bcc."], "values": {"mean_surface_energy_J_per_m2": 1.82, "work_function_eV": [4.62, 3.47], "mean_tensile_surface_stress_averaged_over_directions_N_per_m": 0.4, "outer_atoms_move_out_from_slab_middle_A": [{"Ir": -0.5, "Sn": 0.08}, {"Zr": -0.09, "Ir": -0.04}]}, "structure": {"cell": {"a": 7.314, "c": 3.745}, "sites": [["Zr", "3f", 0.3956, 0, 0], ["Ir", "1a", 0, 0, 0], ["Ir", "2d", "1/3", "2/3", 0.5], ["Sn", "3g", 0.7336, 0, 0.5]], "relaxed_in": "r²SCAN", "starting_structure": "a measured one from the Crystallography Open Database", "slab": {"atoms": 27, "thickness_A": 11.2, "surface_cell": {"a": 7.31, "b": 7.31, "gamma": 120.0}}}, "ground_state": {"method": "r²SCAN", "program": "dft", "energy_above_hull_meV_per_atom": 18, "magnetic_order": "none"}, "notes_on_the_results": {"notes": ["The remaining notes are on the crystal's structure and ground state.", "The crystal lies 18 meV per atom above another structure of this formula, one from the Materials Project in space group P-62c."]}, "run_times": {"this_property": ["The learned potential PET-OMat, first guess at the structure, which DFT may not use (9 atoms): 8 s on 4 vCPUs (Intel Xeon).", "The learned potential PET-OMat, screening and relaxations of candidate slabs, 3 runs (at most 112 atoms): from 24 s (1 face) to 4.8 min (11 faces) on 16 vCPUs, summing to 5.9 min.", "r²SCAN relaxation in a fixed cell (36 atoms, 25 k-points, cell with vacuum, 6 steps): 6 s on one H100 GPU.", "r²SCAN relaxation in a fixed cell, 2 runs (cell with vacuum, 5 steps): 20 s (27 atoms, 25 k-points) and 26 s (18 atoms, 50 k-points) on 16 vCPUs (AMD EPYC).", "r²SCAN single point, 4 runs: from 29 s (9 atoms, 1,152 k-points) to 4.1 min (36 atoms, 49 k-points, cell with vacuum) on 4 vCPUs, summing to 9.3 min.", "r²SCAN single point, 2 runs (cell with vacuum): 22 s (27 atoms, 64 k-points) and 27 s (18 atoms, 120 k-points) on 16 vCPUs (AMD EPYC).", "Together these used 2.6 vCPU-hours and 6 s of an H100.", "These runs were for 3 cuts of its faces together."]}}